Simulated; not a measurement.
{"formula": "C10H12N2O3S", "space_group": "P-1", "property": "refractive index and optical absorption", "method": {"name": "r²SCAN+rVV10 by independent particles, moved to HSE06's gap, without excitons, local fields, phonons or spin–orbit coupling", "program": "dft", "known_error": "In our tests on three crystals of molecules or rare-gas atoms the refractive index was 6 to 9% too high, partly because their relaxed cells are denser than the measured ones."}, "notes": ["Local fields, which are strong in a molecule or a molecular ion, would lower the index most along its bonds, and can halve the birefringence, though they hardly changed a carbonate's.", "The onsets rest on HSE06's gap, which is too narrow in such crystals, and leave out excitons, which lower a real edge and so take back much of that error, or reverse it. In our two tests, that gap lay 0.3 and 0.4 eV above the measured edge of absorption.", "Coordinates of k are in the reciprocal axes of the conventional cell.", "The remaining notes are on the crystal's structure and ground state.", "In a crystal of molecules, the gap in r²SCAN+rVV10 was typically 35 to 45% narrower than by G₀W₀ in our tests."], "structure": {"cell": {"a": 7.26, "b": 8.098, "c": 10.052, "alpha": 111.27, "beta": 97.34, "gamma": 95.85}, "sites": [["C", "2i", 0.0319, 0.236, 0.1898], ["C", "2i", 0.0337, 0.2431, 0.9132], ["C", "2i", 0.1186, 0.7092, 0.0157], ["C", "2i", 0.1159, 0.7117, 0.8763], ["C", "2i", 0.1822, 0.1902, 0.1182], ["C", "2i", 0.1846, 0.1944, 0.9814], ["C", "2i", 0.2137, 0.9148, 0.5393], ["C", "2i", 0.2747, 0.5999, 0.4871], ["C", "2i", 0.3136, 0.7671, 0.4552], ["C", "2i", 0.3486, 0.6639, 0.2038], ["H", "2i", 0.0329, 0.2293, 0.2952], ["H", "2i", 0.0354, 0.2449, 0.8066], ["H", "2i", 0.0624, 0.8678, 0.5189], ["H", "2i", 0.1232, 0.5543, 0.4671], ["H", "2i", 0.2353, 0.6777, 0.8233], ["H", "2i", 0.2682, 0.9551, 0.6548], ["H", "2i", 0.2377, 0.0316, 0.5106], ["H", "2i", 0.3036, 0.1581, 0.9284], ["H", "2i", 0.3306, 0.6314, 0.6011], ["H", "2i", 0.342, 0.4918, 0.422], ["H", "2i", 0.3598, 0.6, -0.0054], ["H", "2i", 0.4644, 0.8125, 0.4731], ["O", "2i", 0.2419, 0.7269, 0.3008], ["O", "2i", 0.3191, 0.1092, 0.2998], ["O", "2i", 0.482, 0.1211, 0.1363], ["N", "2i", 0.2781, 0.6556, 0.0697], ["N", "2i", 0.3378, 0.1367, 0.1889], ["S", "2i", 0.4439, 0.402, 0.7669]], "relaxed_in": "r²SCAN+rVV10", "starting_structure": "a measured one from the Crystallography Open Database"}, "values": {"refractive_index_at_long_wavelengths": 1.85, "electronic_permittivity": 3.51, "refractive_index_at_589_nm": 1.98, "refractive_index_at_589_nm_by_polarisation": {"at 34° from b": 1.55, "at 29° from c": 1.9, "at 40° from a": 2.5}, "birefringence_at_long_wavelengths": 0.659, "birefringence_at_589_nm": 0.953, "abbe_number": 6.0, "onset_of_direct_absorption_at_1_per_μm_eV": 2.85, "onset_above_band_gap_eV": 0.04, "onset_of_direct_absorption_at_10_per_μm_eV": 2.97, "direct_absorption_at_589_nm_per_μm": 0, "efficiency_of_an_ideal_solar_cell_0.5_μm_thick_by_direct_absorption_percent": 6.0}, "ground_state": {"method": "r²SCAN+rVV10", "program": "dft", "energy_above_hull_meV_per_atom": 301, "magnetic_order": "none"}, "notes_on_the_results": {"notes": ["Every transition is moved up by 0.72 eV, which makes the least direct gap 2.84 eV, as in HSE06. The band gap in HSE06 is 2.81 eV, and without phonons nothing is absorbed between the two.", "The transition across r²SCAN+rVV10's least direct gap, at a point near k = (0.02, −0.07, 0.22), is weak: its Kane energy 2|p|²/m is 0.01 eV, as a mean over polarisations. The first transition at that point whose mean Kane energy is 1 eV or more lies 0.33 eV higher.", "Some polarisation reaches 1 per μm at 2.84 eV, and at 3.16 eV all of them do, a spread of 0.32 eV. The first polarisation lies at 43° from a and the last at 44° from b, 81° apart.", "Up to 10 eV, the mean ε₂, smoothed by 0.1 eV, has 5 peaks, of which the lowest in energy and the most prominent are 6.0 at 3.2 eV, 2.5 at 5.1 eV, 2.0 at 6.2 eV and 2.2 at 7.3 eV.", "The mean indices, the absorption, its onsets and the efficiency are from n and k averaged over the three principal polarisations, whose permittivities are the eigenvalues of the complex tensor. The electronic permittivity is the mean of those eigenvalues in the static limit, and so needn't be the mean index squared.", "Sunlight (AM1.5G) offers 3.0 mA/cm² above the band gap of 2.81 eV, of which a film 500 nm thick on a mirror, with no reflection at its front, absorbs 2.6. With only the radiative loss of a perfect absorber with that gap, a film's efficiency would be 6.0%.", "At photon energies where a polarisation has a negative ε₁ and an ε₂ under 0.05, it reflects light and hardly absorbs it, so its k counts as zero in the absorption, the onsets and the efficiency. That holds for a uniform film, and for these smeared lines, which have no far tails. Lines with tails could absorb much of that light, and so could a film of very fine grains, unless all three ε₁ are negative. Counting that k would raise the efficiency from 6.0 to 6.3%.", "The remaining notes are on the crystal's structure and ground state.", "Its volume ends 5% smaller than in the measured structure from which it began. The calculation leaves out thermal and zero-point expansion."]}, "run_times": {"this_property": ["HSE06 single point with band energies (56 atoms, 24 k-points, bands at 6 k-points): 63 s on 32 vCPUs (Intel Xeon).", "r²SCAN+rVV10 single point with independent-particle optics (56 atoms, 36 k-points, 219 bands, k·p interpolation between the k-points): 57 s on 16 vCPUs (Intel Xeon).", "r²SCAN+rVV10 single point with independent-particle optics (56 atoms, 36 k-points, 1 k-point for the optics, 72 empty bands): 50 s on 16 vCPUs (Intel Xeon).", "Together these used 62 vCPU-minutes."]}}